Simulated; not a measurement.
{"formula": "Ba3SrMg2Te2O12", "space_group": "R3m", "property": "Pockels effect", "method": {"name": "r²SCAN perturbation theory for χ⁽²⁾, the Raman tensors, the Born charges and the vibrations at Γ, in a clamped cell at 0 K and at low optical frequency", "program": "The DFT code, with our own scripts for combining those by Veithen, Gonze and Ghosez's formula", "known_error": "In our tests on ten bulk crystals with gaps over 1.5 eV in r²SCAN, a main entry was typically 16% from the measured one and 0.6 to 1.3 times it, but three or four times off against films of AlN and GaN, and other entries were rougher."}, "notes": ["r is in Voigt's notation, with x along a and z along c. Symmetry gives the entries that aren't listed, and all change sign in the inverted crystal.", "Each largest value is over all polarisations of the light and directions of the field. The field's sense, which isn't given, is the one that makes r positive, and its parts' signs follow that.", "A field E changes the refractive index n by −n³rE/2.", "The values leave out spin–orbit coupling.", "The remaining notes are on the crystal's structure and ground state.", "The gap in r²SCAN is typically 20 to 30% too narrow, by our tests."], "values": {"largest_r_pm_per_V": 0.59, "largest_n3r_pm_per_V": 4.13, "largest_n3r_over_the_permittivity_along_the_field_pm_per_V": 0.26, "of_the_largest_r": {"light_polarised": "at θ = 66° from z and φ = −30° from x", "field": "at θ = 76° from z and φ = −30° from x", "electrons_part_pm_per_V": -0.07, "ions_part_pm_per_V": 0.65, "clamped_permittivity_along_the_field": 15.8, "vibrations_that_give_most": [{"frequency_cm-1": 122, "part_pm_per_V": 0.64, "kinetic_energy": "64% on Ba, 19% on O and 13% on Sr"}, {"frequency_cm-1": 146, "part_pm_per_V": -0.48, "kinetic_energy": "56% on Ba, 22% on Te and 20% on O"}, {"frequency_cm-1": 97, "part_pm_per_V": 0.43, "kinetic_energy": "45% on Sr, 28% on Ba and 20% on O"}]}, "r_pm_per_V": {"r22": 0.4, "r33": -0.37, "r51": 0.31, "r13": 0.25}, "electrons_parts_pm_per_V": {"r22": -0.05, "r33": 0.08, "r51": -0.03, "r13": -0.03}, "ions_parts_pm_per_V": {"r22": 0.45, "r33": -0.45, "r51": 0.34, "r13": 0.28}, "refractive_indices_for_light_polarised": {"across c": 1.918, "along c": 1.917}}, "structure": {"cell": {"a": 5.719, "c": 27.992}, "sites": [["Ba", "3a", 0, 0, 0], ["Ba", "3a", 0, 0, 0.2495], ["Ba", "3a", 0, 0, 0.4992], ["Sr", "3a", 0, 0, 0.7498], ["Mg", "3a", 0, 0, 0.1242], ["Mg", "3a", 0, 0, 0.6251], ["Te", "3a", 0, 0, 0.3753], ["Te", "3a", 0, 0, 0.8739], ["O", "9b", 0.1579, 0.8421, 0.8335], ["O", "9b", 0.1608, 0.8392, 0.336], ["O", "9b", 0.1739, 0.8261, 0.0815], ["O", "9b", 0.1741, 0.8259, 0.5807]], "relaxed_in": "r²SCAN", "starting_structure": "a calculated one from the Materials Project"}, "ground_state": {"method": "r²SCAN", "program": "dft", "energy_above_hull_meV_per_atom": 5, "magnetic_order": "none"}, "notes_on_the_results": {"notes": ["The electrons' response keeps r²SCAN's own gap, which is about 3.0 eV on its k-mesh, though a mesh can miss the band edges. The cell is clamped, as above its acoustic resonances, so the part that a piezoelectric strain adds is left out.", "The product n³r is largest for about the same light and field as r.", "The ratio of n³r to the clamped permittivity along the field is largest for about the same light and field as r."]}, "run_times": {"this_property": ["r²SCAN DFPT Raman tensors and χ⁽²⁾ with their ground state (20 atoms, 3×3×3 k-mesh, 5×5×5 k-mesh for the density and further k-points of its own for the field's response): 92 s on 16 vCPUs (AMD EPYC).", "r²SCAN DFPT Γ-point phonons, permittivity and Born charges with their ground state (20 atoms, 32 k-points, further k-points of its own for the field's response): 37 s on 16 vCPUs (AMD EPYC).", "Together these used 34 vCPU-minutes."]}}